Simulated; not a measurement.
{"formula": "Li4Tm3ScSe8", "space_group": "R-3m", "property": "band gap", "method": {"name": "HSE06, without phonons or spin–orbit coupling", "program": "our DFT code", "known_error": "In our tests on six semiconductors with 4f electrons in the core, HSE06's gap was narrower than the measured one, mostly an edge of absorption, by 0.35 eV on average and by up to 0.6."}, "notes": ["Whether the gap is direct is left open, since the calculated cell is nearly 4 copies of a smaller one, whose bands it folds together.", "Real 4f levels can lie within the gap, and absorb light below it.", "The remaining notes are on the crystal's structure and ground state.", "Tm is calculated as trivalent, with its 4f electrons held in the core, so their moment and levels are left out. Its PAW file is pslibrary's, regenerated with an added f projector that was set by agreement with VASP.", "Tm's empty 4f level may really lie below the conduction band, and narrow the gap."], "structure": {"cell": {"a": 7.934, "c": 19.357}, "sites": [["Li", "3a", 0, 0, 0], ["Li", "9e", 0.5, 0, 0], ["Tm", "9d", 0.5, 0, 0.5], ["Sc", "3b", 0, 0, 0.5], ["Se", "6c", 0, 0, 0.25], ["Se", "18h", 0.1629, 0.8371, 0.5819]], "relaxed_in": "r²SCAN", "starting_structure": "a calculated one from the Alexandria database"}, "values": {"band_gap_eV": 2.32, "gap_type": null, "least_direct_gap_eV": null}, "ground_state": {"method": "r²SCAN", "program": "our DFT code", "energy_above_hull_meV_per_atom": 4, "band_gap_eV": 1.86, "magnetic_order_without_4f_moments": "none"}, "run_times": {"this_property": ["Our DFT code, HSE06 single point with band energies (16 atoms, 3×3×3 k-mesh, bands at 4 k-points): 2.0 min on 16 vCPUs (Intel Xeon)."]}}